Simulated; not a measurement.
{"formula": "NaHoPd6O8", "space_group": "Pm-3", "property": "band gap", "method": {"name": "HSE06, without phonons or spin–orbit coupling", "program": "our DFT code", "known_error": "We have no test on such crystals, and in our tests on nine compounds of Pd, Pt or Ir without moments, none an oxide, fluoride or chloride, HSE06 missed the measured gap by 0.3 eV on average, either way."}, "notes": ["Real 4f levels can lie within the gap, and absorb light below it.", "Coordinates of k are in the reciprocal axes of the conventional cell.", "The remaining notes are on the crystal's structure and ground state.", "Ho is calculated as trivalent, with its 4f electrons held in the core, so their moment and levels are left out. Its PAW file is pslibrary's, regenerated with an added f projector that was set by agreement with VASP."], "caution": "The crystal's structure or ground state is in some doubt; see the notes after the results.", "structure": {"cell": {"a": 5.748}, "sites": [["Na", "1a", 0, 0, 0], ["Ho", "1b", 0.5, 0.5, 0.5], ["Pd", "6f", 0.2495, 0, 0.5], ["O", "8i", 0.2597, 0.2597, 0.2597]], "relaxed_in": "r²SCAN", "starting_structure": "a calculated one from the Materials Project"}, "values": {"band_gap_eV": 0.49, "gap_type": "direct", "valence_top_at": "Γ", "conduction_bottom_at": "Γ", "least_direct_gap_eV": 0.49}, "ground_state": {"method": "r²SCAN", "program": "our DFT code", "energy_above_hull_meV_per_atom": 0, "band_gap_eV": 0.0, "magnetic_order_without_4f_moments": "none"}, "notes_on_the_results": {"notes": ["The valence bands are as high at a point near k = (0.2, 0, 0), to within 0.01 eV.", "The remaining notes are on the crystal's structure and ground state.", "The ground state's bands, in r²SCAN, touch or overlap only slightly, and that functional can close a real gap."]}, "run_times": {"this_property": ["Our DFT code, HSE06 single point with band energies, 2 runs (16 atoms, 5×5×5 k-mesh): 2.4 min (bands at 3 k-points) and 3.3 min (bands at 6 k-points) on 16 vCPUs (Intel Xeon).", "Our DFT code, HSE06 single point (16 atoms, 5×5×5 k-mesh): 38 s on 16 vCPUs (Intel Xeon).", "Together these used 1.7 vCPU-hours."]}}